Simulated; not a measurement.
{"material": "amorphous SiO₂/largely crystalline HfO₂ with an oxide layer of 50% Ce and 50% Mg", "family": "dipole layers between amorphous silica and largely crystalline hafnia", "design": {"dopant": "Ce", "codopant": "Mg", "share": 50}, "added_cations_1e14_per_cm2": {"Ce": 3.63, "Mg": 3.63}, "method": "Learned potentials made this structure. NEP89 quenched the two films, and PET-MAD relaxed them, and then, with every mass set to 25 u, melted the middle of the stack at 5000 K, held it at 3200 K for 4.5 ps, cooled it to 1400 K in 9 ps and then to 100 K, and relaxed it. r²SCAN at 500 eV (PAW, Γ point, dipole correction) then relaxed it for up to 12 steps, towards 0.12 eV/Å. Atoms tagged 0 stayed where the potentials put them, and those tagged 2 moved as one body. The undoped stacks' and crystalline oxides' values were calculated beforehand in the DFT code, with the same PAW files. A threshold shift is the vacuum step of a blank, which is the same stack with a layer of HfO₂, less this stack's.", "check_against_measurements": "This method missed its check: for six elements, differences between mean shifts were 0.32 V off, where 0.25 was allowed and predicting no change gives 0.44. That supports a large change's direction, and not its size. The other quantities are unchecked. No measured shift was compared for Ce.", "limits": "There is no silicon channel, gate metal or fixed charge, and the layer was put at the interface by hand. The potentials have no explicit long-range electrostatics. PET-MAD's energies favour large dipoles more than r²SCAN's do, so it probably exaggerates differences between layers. The slab's free faces can set its gap. The melt's height is fixed by an assumed volume for each oxide, which the added thickness mostly repeats.", "note": "This is one small glass. Its step scatters from glass to glass by 0.6 to 1.2 V, depending on the layer, so only the mean of many is a prediction. A state's shares are as the DFT code divides it among the atoms, and another division would give other shares.", "zero_of_the_shifts": "The blank only adds HfO₂ to HfO₂, which should shift nothing, yet its vacuum step lies 0.26 ± 0.05 V from that of the stack with no layer, for an unknown cause. So the zero of these shifts is unsure by about that much, and those from the blank were mostly more negative than the measured ones.", "threshold_shift_of_all_cells_V": {"mean": -0.422, "standard_error": 0.064, "cells": 125, "mean_from_the_stack_with_no_layer": -0.147}, "r2SCAN": {"vacuum_step_hafnia_less_silica_eV": -0.099, "slab_gap_eV": 1.205, "highest_filled_state_shares": {"Si": 0.0, "O": 0.95, "Hf": 0.05, "Ce": 0.0, "Mg": 0.0}, "lowest_empty_state_shares": {"Si": 0.0, "O": 0.05, "Hf": 0.01, "Ce": 0.94, "Mg": 0.0}, "threshold_shift_V": -1.754, "largest_force_left_eV_per_angstrom": 0.102, "dopants": {"Ce": {"effective_coordination_number": 5.09, "oxygen_bond_angstrom": 2.24, "share_of_its_oxygens_on_Si": 0.3, "share_of_its_oxygens_on_Hf": 0.7}, "Mg": {"effective_coordination_number": 4.35, "oxygen_bond_angstrom": 2.025, "share_of_its_oxygens_on_Si": 0.54, "share_of_its_oxygens_on_Hf": 0.46}}, "Si_O_Si_bridges": 42, "oxygens_on_one_Si": 12, "O_O_bonds": 0}, "structure_from_the_learned_potentials": {"cell_angstrom": [10.5, 10.5, 29.0], "elements": "Si Si Si O O O O O Si O O O O O O O O O Si O Si O O O Si O O O O O Si O Si O O Si Si O Si Si Si O O O Si O O O Si O O Si O Si Si O O O O O O O O Si O O O Si Si O Si Si Hf O O Hf Hf O Hf O O O O O O Hf O Hf O Hf Hf O O Hf Hf O O O O Hf O O Hf O O O O Hf Hf Hf O Hf O O O O O Hf O O O O O Hf O Hf Hf O Hf O O O Hf O Hf O O O O O Hf O O O Ce O Ce O O O Mg Ce O O O Mg Mg Mg O Ce O O O O", "tags": "10100011001001011011010010101011010110001111011001101101000110010101100012212221222112122222121212221112112111221111212111212122111122222121112111111111111111111111", "positions_angstrom": [[5.03, 9.489, 10.789], [5.356, 6.507, 6.048], [5.499, 1.633, 9.364], [4.18, 5.397, 5.887], [1.628, 4.806, 5.816], [1.114, 8.47, 7.982], [4.87, 2.559, 10.518], [5.395, 4.052, 12.641], [8.049, 5.33, 6.26], [6.78, 2.412, 8.713], [0.338, 10.456, 15.457], [6.089, 2.103, 6.196], [2.906, 4.525, 8.111], [4.252, 1.155, 17.782], [0.042, 10.028, 6.184], [8.796, 3.229, 11.773], [6.722, 4.403, 10.471], [6.75, 5.894, 5.455], [3.086, 5.552, 9.356], [5.624, 9.672, 12.301], [1.043, 8.726, 6.39], [5.43, 8.114, 10.0], [2.514, 9.02, 5.831], [9.442, 9.755, 8.516], [0.6, 1.777, 9.672], [4.476, 9.098, 7.734], [3.425, 9.493, 10.864], [7.927, 3.803, 6.768], [1.651, 10.398, 12.654], [8.487, 1.21, 6.965], [8.178, 4.601, 11.076], [1.89, 0.938, 10.165], [0.017, 8.71, 9.14], [0.282, 5.131, 12.268], [3.513, 2.834, 6.174], [1.185, 10.197, 16.818], [8.99, 1.598, 11.778], [0.571, 7.324, 5.73], [4.574, 1.642, 6.548], [4.758, 7.742, 8.568], [6.082, 3.246, 13.879], [9.784, 1.2, 10.442], [5.739, 0.168, 9.958], [5.787, 1.647, 13.522], [0.358, 5.767, 6.169], [0.748, 3.315, 10.093], [0.78, 9.083, 10.532], [5.62, 6.753, 7.631], [9.351, 6.058, 8.694], [1.844, 5.568, 10.367], [9.064, 4.92, 9.762], [4.083, 9.208, 6.154], [4.311, 5.133, 10.332], [1.29, 4.327, 11.293], [9.804, 0.37, 7.388], [9.681, 7.377, 9.613], [4.896, 7.964, 5.429], [0.142, 5.61, 7.789], [4.504, 1.344, 8.152], [8.271, 5.69, 12.228], [3.211, 6.816, 16.333], [0.369, 1.413, 8.092], [4.37, 0.25, 5.73], [5.264, 4.044, 11.026], [9.456, 5.36, 5.433], [2.244, 3.404, 12.213], [3.315, 7.041, 8.735], [1.954, 10.124, 11.115], [6.589, 0.354, 12.884], [8.207, 6.273, 7.58], [3.06, 4.377, 6.488], [7.349, 2.369, 7.177], [7.76, 4.892, 15.948], [9.814, 5.275, 23.515], [6.317, 8.082, 23.57], [9.971, 2.333, 18.314], [1.067, 9.233, 23.139], [9.816, 0.025, 23.516], [8.064, 3.982, 23.144], [6.324, 6.436, 19.901], [1.066, 7.763, 21.749], [1.064, 5.238, 21.557], [2.814, 5.275, 23.51], [8.316, 8.602, 19.083], [8.878, 0.72, 17.574], [2.816, 1.399, 22.04], [5.924, 8.738, 15.791], [8.068, 9.232, 23.144], [6.312, 2.832, 23.571], [6.315, 1.396, 22.046], [1.065, 3.983, 23.138], [8.063, 2.511, 21.757], [8.717, 3.299, 17.01], [2.816, 6.649, 22.04], [2.746, 2.406, 18.395], [4.574, 10.488, 21.558], [6.284, 9.955, 18.135], [2.816, 8.085, 23.566], [4.571, 5.239, 21.559], [4.566, 3.982, 23.141], [2.801, 3.893, 19.814], [1.075, 3.622, 17.879], [2.543, 7.776, 17.842], [8.066, 7.762, 21.754], [3.977, 3.846, 17.665], [10.497, 2.971, 14.85], [8.065, 5.236, 21.56], [4.001, 4.994, 16.073], [7.781, 8.16, 14.704], [9.653, 7.514, 18.037], [4.568, 7.763, 21.752], [9.813, 1.396, 22.043], [6.343, 3.859, 19.412], [9.58, 1.235, 19.924], [5.532, 3.979, 15.211], [9.867, 6.468, 19.86], [8.065, 10.486, 21.561], [7.948, 4.964, 19.546], [6.315, 5.273, 23.518], [4.17, 8.631, 18.758], [0.821, 6.266, 17.672], [6.701, 1.457, 16.037], [1.064, 10.488, 21.556], [7.991, 0.044, 19.331], [9.819, 8.084, 23.567], [4.647, 0.016, 19.422], [4.569, 9.233, 23.141], [1.063, 2.512, 21.749], [1.078, 5.095, 19.427], [9.471, 5.386, 15.228], [2.989, 1.145, 19.928], [9.703, 3.923, 19.576], [6.317, 6.646, 22.044], [4.566, 2.513, 21.751], [9.815, 6.648, 22.042], [6.316, 0.023, 23.519], [2.817, 0.025, 23.509], [6.914, 6.421, 15.016], [2.814, 2.835, 23.564], [6.329, 1.036, 19.986], [4.693, 4.949, 19.381], [5.292, 5.898, 17.595], [9.816, 2.834, 23.568], [2.715, 6.474, 19.583], [6.303, 7.805, 17.824], [8.66, 8.244, 16.405], [4.984, 0.201, 15.973], [0.652, 8.936, 17.809], [7.517, 0.945, 11.704], [7.694, 3.439, 14.223], [0.6, 4.613, 16.103], [1.841, 2.248, 14.038], [7.426, 10.178, 14.085], [9.388, 8.239, 13.398], [3.375, 1.401, 15.027], [9.447, 4.319, 13.527], [0.032, 9.838, 13.591], [9.806, 6.869, 12.08], [1.174, 1.125, 17.657], [8.65, 1.438, 15.479], [2.681, 9.582, 16.647], [9.695, 1.109, 13.127], [8.143, 5.973, 17.748], [2.378, 4.225, 15.287]]}, "structure_after_r2SCAN": {"cell_angstrom": [10.5, 10.5, 29.0], "elements": "Si Si Si O O O O O Si O O O O O O O O O Si O Si O O O Si O O O O O Si O Si O O Si Si O Si Si Si O O O Si O O O Si O O Si O Si Si O O O O O O O O Si O O O Si Si O Si Si Hf O O Hf Hf O Hf O O O O O O Hf O Hf O Hf Hf O O Hf Hf O O O O Hf O O Hf O O O O Hf Hf Hf O Hf O O O O O Hf O O O O O Hf O Hf Hf O Hf O O O Hf O Hf O O O O O Hf O O O Ce O Ce O O O Mg Ce O O O Mg Mg Mg O Ce O O O O", "tags": "10100011001001011011010010101011010110001111011001101101000110010101100012212221222112122222121212221112112111221111212111212122111122222121112111111111111111111111", "positions_angstrom": [[4.996, 9.5, 10.777], [5.356, 6.507, 6.048], [5.499, 1.632, 9.363], [4.18, 5.397, 5.887], [1.628, 4.806, 5.816], [1.114, 8.47, 7.982], [4.848, 2.552, 10.511], [5.306, 4.076, 12.631], [8.049, 5.33, 6.26], [6.78, 2.412, 8.713], [0.133, 10.52, 15.413], [6.089, 2.103, 6.196], [2.906, 4.525, 8.111], [4.053, 1.246, 17.729], [0.042, 10.028, 6.184], [8.719, 3.264, 11.745], [6.65, 4.422, 10.447], [6.75, 5.894, 5.455], [3.042, 5.562, 9.352], [5.579, 9.69, 12.294], [1.043, 8.726, 6.39], [5.408, 8.116, 10.009], [2.514, 9.02, 5.831], [9.442, 9.755, 8.516], [0.555, 1.803, 9.668], [4.476, 9.098, 7.734], [3.393, 9.53, 10.853], [7.927, 3.803, 6.768], [1.592, 10.388, 12.67], [8.487, 1.21, 6.965], [8.106, 4.632, 11.046], [1.833, 0.978, 10.213], [0.017, 8.71, 9.14], [0.201, 5.145, 12.248], [3.513, 2.834, 6.174], [0.999, 10.27, 16.765], [8.923, 1.639, 11.734], [0.571, 7.324, 5.73], [4.574, 1.642, 6.548], [4.758, 7.742, 8.568], [5.96, 3.264, 13.879], [9.705, 1.241, 10.391], [5.73, 0.156, 9.94], [5.677, 1.67, 13.477], [0.358, 5.767, 6.169], [0.686, 3.348, 10.062], [0.763, 9.102, 10.526], [5.62, 6.753, 7.631], [9.351, 6.058, 8.694], [1.774, 5.6, 10.332], [9.013, 4.926, 9.746], [4.083, 9.208, 6.154], [4.24, 5.131, 10.347], [1.218, 4.363, 11.263], [9.804, 0.37, 7.388], [9.678, 7.379, 9.6], [4.896, 7.964, 5.429], [0.142, 5.61, 7.789], [4.504, 1.344, 8.152], [8.181, 5.721, 12.2], [2.924, 6.859, 16.172], [0.369, 1.413, 8.092], [4.37, 0.25, 5.73], [5.202, 4.047, 11.019], [9.456, 5.36, 5.433], [2.173, 3.444, 12.178], [3.315, 7.041, 8.735], [1.916, 10.144, 11.132], [6.52, 0.4, 12.858], [8.207, 6.273, 7.58], [3.06, 4.377, 6.488], [7.349, 2.369, 7.177], [7.638, 4.966, 15.903], [9.593, 5.378, 23.466], [6.096, 8.184, 23.521], [9.774, 2.427, 18.278], [0.847, 9.336, 23.09], [9.595, 0.128, 23.467], [7.844, 4.085, 23.095], [6.111, 6.551, 19.841], [0.845, 7.866, 21.7], [0.843, 5.341, 21.508], [2.594, 5.378, 23.462], [8.144, 8.709, 19.025], [8.683, 0.809, 17.537], [2.595, 1.502, 21.992], [5.794, 8.836, 15.713], [7.847, 9.335, 23.095], [6.092, 2.935, 23.522], [6.094, 1.499, 21.997], [0.844, 4.086, 23.09], [7.842, 2.614, 21.708], [8.539, 3.365, 16.948], [2.596, 6.752, 21.992], [2.558, 2.502, 18.341], [4.353, 10.591, 21.509], [6.094, 10.03, 18.112], [2.596, 8.188, 23.517], [4.35, 5.342, 21.51], [4.345, 4.085, 23.092], [2.59, 3.986, 19.769], [0.878, 3.705, 17.845], [2.352, 7.82, 17.725], [7.846, 7.865, 21.706], [3.772, 3.96, 17.608], [10.331, 3.03, 14.822], [7.844, 5.338, 21.512], [3.838, 5.075, 16.005], [7.628, 8.202, 14.655], [9.468, 7.599, 18.005], [4.347, 7.866, 21.704], [9.593, 1.499, 21.994], [6.11, 3.995, 19.321], [9.369, 1.339, 19.878], [5.386, 4.005, 15.197], [9.658, 6.566, 19.811], [7.844, 10.589, 21.512], [7.718, 5.072, 19.508], [6.094, 5.376, 23.469], [3.964, 8.748, 18.623], [0.618, 6.34, 17.625], [6.53, 1.477, 15.945], [0.843, 10.591, 21.508], [7.786, 0.14, 19.306], [9.598, 8.187, 23.518], [4.432, 0.11, 19.376], [4.348, 9.336, 23.092], [0.843, 2.614, 21.701], [0.865, 5.18, 19.389], [9.336, 5.465, 15.166], [2.779, 1.242, 19.869], [9.48, 4.027, 19.506], [6.096, 6.749, 21.996], [4.345, 2.616, 21.702], [9.594, 6.75, 21.994], [6.095, 0.126, 23.471], [2.596, 0.128, 23.46], [6.734, 6.475, 14.989], [2.593, 2.938, 23.516], [6.111, 1.14, 19.929], [4.446, 5.081, 19.337], [4.979, 6.082, 17.559], [9.595, 2.937, 23.519], [2.527, 6.562, 19.496], [6.118, 7.903, 17.78], [8.49, 8.302, 16.347], [4.766, 0.256, 15.931], [0.48, 9.007, 17.746], [7.445, 0.992, 11.68], [7.567, 3.471, 14.192], [0.469, 4.702, 16.062], [1.674, 2.299, 13.995], [7.397, 10.246, 14.039], [9.261, 8.278, 13.369], [3.237, 1.46, 14.954], [9.33, 4.339, 13.502], [-0.08, 9.864, 13.553], [9.722, 6.883, 12.116], [0.989, 1.211, 17.572], [8.509, 1.488, 15.452], [2.487, 9.658, 16.538], [9.659, 1.169, 13.068], [7.933, 6.059, 17.691], [2.236, 4.229, 15.237]]}, "run_times": ["melt and quench of 2 cells with the learned potential PET-MAD, 64 runs (164 atoms): 2,116 to 5,305 s each on 4 vCPUs (AMD EPYC, Intel Xeon).", "r²SCAN relaxation, 128 runs (164 atoms): 418 to 20,547 s each on 16 vCPUs (AMD EPYC, Intel Xeon).", "HSE06 single point, 4 runs (164 atoms): 503 to 865 s each on 16 vCPUs (AMD EPYC, Intel Xeon)."]}